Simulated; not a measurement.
{"formula": "Cs3RbV2O7", "space_group": "C2/m", "property": "Bader charges", "method": {"name": "r²SCAN, with Bader's analysis of the density", "program": "our DFT code", "known_error": "In our tests on over 100 crystals, our DFT code's and VASP's mean charges of an element differed by 0.01 e in the median, and by about 0.3 e at most, in perchlorates, where our DFT code's match a calculation with all the electrons."}, "notes": ["Sites are numbered by element in the order of the structure's list, and are given only where an element's atoms differ by 0.05 e or more.", "A Bader charge is not an oxidation state: in a salt it's usually smaller, and in an alloy it also counts how the atoms share the space.", "Our own script averages the atoms' charges, and gives any maximum of the density on a bond between two like atoms of a non-metal or metalloid to those atoms.", "The remaining notes are on the crystal's structure and ground state.", "In a chromate or an alkali metal's vanadate, the gap in r²SCAN can be too wide, as four were by 15 to 23% in our tests."], "structure": {"cell": {"a": 11.026, "b": 6.6, "c": 7.742, "beta": 103.63}, "sites": [["Cs", "2a", 0, 0, 0], ["Cs", "4i", 0.3249, 0, 0.2979], ["Rb", "2c", 0, 0, 0.5], ["V", "4i", 0.3734, 0, 0.7993], ["O", "2b", 0, 0.5, 0], ["O", "4i", 0.2319, 0, 0.8456], ["O", "8j", 0.1091, 0.2916, 0.3185]], "relaxed_in": "r²SCAN", "starting_structure": "a calculated one from the Open Quantum Materials Database"}, "values": {"mean_charges_e": {"Cs": 0.87, "Rb": 0.88, "V": 2.21, "O": -1.13}, "charges_of_unlike_sites_e": {"O1": -1.22, "O2": -1.1, "O3": -1.12}, "mean_basin_volumes_Å3": {"Cs": 34.2, "Rb": 26.1, "V": 7.7, "O": 18.5}}, "ground_state": {"method": "r²SCAN", "program": "our DFT code", "energy_above_hull_meV_per_atom": 0, "magnetic_order": "none"}, "run_times": {"this_property": ["Our DFT code, r²SCAN single point with Bader charges (13 atoms, 144 k-points): 15 s on 4 vCPUs (AMD EPYC)."]}}